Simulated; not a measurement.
{"formula": "LaPd2Cu", "space_group": "R-3m", "property": "optical response and colour of a metal", "method": {"name": "r²SCAN", "program": "dft", "known_error": "In our tests on 21 metals, its reflectance near 633 nm missed the measured one by 4 percentage points in the median, but by 19 to 28 in copper, TiN and AuAl₂, and in an earlier test by 38 in VN."}, "notes": ["The spectrum is that of independent particles, without local fields or spin–orbit coupling. The free electrons' damping isn't calculated, but taken as 0.1 eV. The transitions between bands are smeared by 0.1 eV, and their lifetimes, which would smooth peaks and dips, are left out.", "A reflectance is a flat surface's at normal incidence, and the colour is that of its mirror reflection in daylight. They and ε are means over polarisations. The film is free-standing and has that mean ε, and the sunlight is AM1.5G. The sphere is far smaller than the wavelength, and a value for a range is a mean over photon energy. The dip is the lowest clear local minimum from 390 to 750 nm, and its place is only rough.", "r²SCAN puts the filled d bands of Cu too high, so any transitions from them begin too low, in a true metal by some tenths of an eV. r²SCAN misplaces the f levels of La, so the transitions from or to them are unreliable.", "The lowest plasmon is taken as the first energy at which ε₁ rises through zero with an ε₂ under 2, or under 5 if that zero is sharp. The strongest peak of energy loss can lie far higher. Over 8 eV ε₁ often grazes zero, so the plasmon can be many eV wide, and another zero could have counted. Its energy hasn't been tested against measurement."], "values": {"unscreened_plasma_energy_of_free_electrons_eV": 4.65, "least_unscreened_plasma_energy_over_polarisations_eV": 3.56, "polarisation_of_plasmon_and_onset": "across c", "lowest_plasmon_eV": 8.98, "interband_onset_eV": null, "reflectance_percent": {"450 nm": 46, "550 nm": 52, "633 nm": 54, "650 nm": 53}, "permittivity_at_633_nm": {"ε1": -1.7, "ε2": 18}, "dip_in_reflectance": {"wavelength_nm": 430, "reflectance_percent": 45}, "interband_ε2": {"0.5 eV": 38, "0.75 eV": 35, "1 eV": 28, "1.25 eV": 21, "1.5 eV": 18, "2 eV": 17, "3 eV": 11, "5 eV": 6.2}, "plasmonic_quality_−ε1/ε2_at_633_nm": 0.1, "colour_CIELAB": {"L*": 77, "a*": 1, "b*": 6, "C*": 6}, "sunlight_absorbed_by_an_opaque_piece_percent": 43, "daylight_through_a_10_nm_film_percent": 30, "width_of_hyperbolic_range_eV": 0.0, "absorption_of_a_small_sphere_in_water_um2_per_um3": {"400 to 700 nm": 17, "700 to 1350 nm": 6.5}, "mean_interband_ε2_from_800_to_2500_nm": 28}, "structure": {"cell": {"a": 4.356, "c": 14.517}, "sites": [["La", "3a", 0, 0, 0], ["Pd", "6c", 0, 0, 0.2087], ["Cu", "3b", 0, 0, 0.5]], "relaxed_in": "r²SCAN", "starting_structure": "a calculated one from the Alexandria database"}, "ground_state": {"method": "r²SCAN", "program": "dft", "energy_above_hull_meV_per_atom": 75, "magnetic_order": "none"}, "notes_on_the_results": {"notes": ["The free electrons' plasma energy is 4.65 eV (5.1 across c and 3.6 along c). The plasmon is given for light polarised across c, where the crystal conducts best. With the transitions between bands, the lowest plasmon lies at 8.98 eV, where that polarisation's ε₁ rises through zero and ε₂, with the free electrons' part, is 1.4.", "Up to 8 eV, the mean ε₂ of the transitions between bands has a local peak of 13 at 3.5 eV. For light polarised across c, the ε₂ of the transitions between bands is already over 1 at 0.3 eV, the lowest energy that is looked at, so no onset is given. A clear window, in which it stays under 1 just above the plasmon, is looked for only where the plasmon lies under 5 eV.", "At 633 nm, by axis, ε is −5.9 + 20i across c and 6.7 + 14i along c. Depending on the polarisation, it reflects 60% across c and 42% along c, a contrast of 18 points.", "The absorption of a small sphere of it in water has no strong, clear peak between 0.5 and 5 eV, but rises to 83 μm² per μm³ by 5 eV. The sphere's plasmon needs ε₁ near −3.5 and a small ε₂.", "From 1.24 eV to 4.14 eV, ε₁ is negative for one polarisation and positive for another. But to count as hyperbolic it has to be larger in size than ε₂ in both, and no such range is 0.05 eV wide. Within that stretch it comes nearest at 2.68 eV, where ε is −4.6 + 12i across c and 6.4 + 8.1i along c.", "The remaining notes are on the crystal's structure and ground state.", "Another structure of this formula, one from Alexandria in space group Pnma, lies 53 meV per atom below the crystal."]}, "run_times": {"this_property": ["r²SCAN single point with independent-particle optics (4 atoms, 700 k-points, 175-point k-mesh for the optics, 80 bands, k·p interpolation between the k-points): 81 s on 4 vCPUs (Intel Xeon)."]}}